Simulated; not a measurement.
{"formula": "La2Au6In", "space_group": "P-3m1", "property": "Mössbauer parameters", "of": {"nucleus": "197Au"}, "method": {"name": "r²SCAN", "program": "dft", "known_error": "Those of linear gold(I) were 11 to 38% too small, and those of square-planar gold(III) up to 1.9 mm/s off, most of all where the measured one is near zero."}, "notes": ["Spin–orbit coupling is left out, which can move the gradients at and beside Au and In. In our tests it moved some heavy elements' by next to nothing, and Bi's in Bi₂Se₃ by over half.", "The line was fitted to shifts from −1.47 to +2.45 mm/s, so one outside that range may be further off."], "values": {"sites": {"Au": {"isomer_shift_mm_per_s": null, "quadrupole_splitting_mm_per_s": -0.84, "Vzz_1e21_V_per_m2": -7.88, "asymmetry": 0.1, "Vzz_axis": "at 32° to its shortest bond (to In)"}}}, "structure": {"cell": {"a": 6.467, "c": 5.629}, "sites": [["La", "2d", "1/3", "2/3", 0.1689], ["Au", "6i", 0.186, 0.814, 0.6756], ["In", "1a", 0, 0, 0]], "relaxed_in": "r²SCAN", "starting_structure": "a calculated one from the Alexandria database"}, "ground_state": {"method": "r²SCAN", "program": "dft", "energy_above_hull_meV_per_atom": 42, "magnetic_order": "none"}, "notes_on_the_results": {"notes": ["The parameters are for atoms at rest. Velocities are for the γ ray of 77.3 keV. The splitting has the sign of eQVzz, for the ground level's tabulated quadrupole moment Q of +547 mb (Stone, IAEA, INDC(NDS)-0833, 2021).", "At Au the isomer shift comes out as +4.29 mm/s.", "By Löwdin's projections in the DFT code, Au's d orbitals hold 9.68 electrons, and dxy + dx²−y² − (dxz + dyz)/2 − dz² is −0.01, with z along the axis of Vzz. These counts move charge from anions to cations, so they compare only between sites with like neighbours, and to about 0.03 electron. A positive imbalance makes Vzz more positive, but uneven p orbitals, which aren't counted, often outweigh it.", "The isomer shift is against a source in Pt, from the density at the nucleus by a straight line that is fitted to the measured shifts of 12 sites. It misses those by nearly a fifth of their range, so the shift isn't given as a value."]}, "run_times": {"this_property": ["r²SCAN single point with electric field gradients (9 atoms, 2,535 k-points): 93 s on 4 vCPUs (Intel Xeon).", "r²SCAN single point with electric field gradients on a coarser k-mesh as a check (9 atoms, 1,125 k-points): 28 s on 4 vCPUs (Intel Xeon).", "r²SCAN single point (9 atoms, 576 k-points): 35 s on 4 vCPUs (AMD EPYC).", "Together these used 10 vCPU-minutes."]}}